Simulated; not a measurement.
{"formula": "Ca2MgPt4Ga3", "space_group": "P-4m2", "property": "optical response and colour of a metal", "method": {"name": "r²SCAN", "program": "dft", "known_error": "In our tests on 21 metals, its reflectance near 633 nm missed the measured one by 4 percentage points in the median, but by 19 to 28 in copper, TiN and AuAl₂, and in an earlier test by 38 in VN."}, "notes": ["The spectrum is that of independent particles, without local fields or spin–orbit coupling. The free electrons' damping isn't calculated, but taken as 0.1 eV. The transitions between bands are smeared by 0.1 eV, and their lifetimes, which would smooth peaks and dips, are left out.", "A reflectance is a flat surface's at normal incidence, and the colour is that of its mirror reflection in daylight. They and ε are means over polarisations. The film is free-standing and has that mean ε, and the sunlight is AM1.5G. The sphere is far smaller than the wavelength, and a value for a range is a mean over photon energy.", "The lowest plasmon is taken as the first energy at which ε₁ rises through zero with an ε₂ under 2, or under 5 if that zero is sharp. The strongest peak of energy loss can lie far higher. Over 8 eV ε₁ often grazes zero, so the plasmon can be many eV wide, and another zero could have counted. Its energy hasn't been tested against measurement."], "values": {"unscreened_plasma_energy_of_free_electrons_eV": 4.1, "least_unscreened_plasma_energy_over_polarisations_eV": 3.87, "polarisation_of_plasmon_and_onset": "none, as they are those of the mean ε", "lowest_plasmon_eV": 12.63, "interband_onset_eV": null, "reflectance_percent": {"450 nm": 53, "550 nm": 64, "633 nm": 65, "650 nm": 66}, "permittivity_at_633_nm": {"ε1": -9.0, "ε2": 14}, "interband_ε2": {"0.5 eV": 93, "0.75 eV": 58, "1 eV": 39, "1.25 eV": 34, "1.5 eV": 22, "2 eV": 14, "3 eV": 7.8, "5 eV": 5.6}, "plasmonic_quality_−ε1/ε2_at_633_nm": 0.62, "colour_CIELAB": {"L*": 83, "a*": -3, "b*": 9, "C*": 10}, "sunlight_absorbed_by_an_opaque_piece_percent": 35, "daylight_through_a_10_nm_film_percent": 32, "width_of_hyperbolic_range_eV": 0.0, "absorption_of_a_small_sphere_in_water_um2_per_um3": {"400 to 700 nm": 26, "700 to 1350 nm": 4.5}, "mean_interband_ε2_from_800_to_2500_nm": 45}, "structure": {"cell": {"a": 4.112, "c": 11.13}, "sites": [["Ca", "2g", 0, 0.5, 0.2548], ["Mg", "1a", 0, 0, 0], ["Pt", "1c", 0.5, 0.5, 0.5], ["Pt", "1d", 0, 0, 0.5], ["Pt", "2g", 0, 0.5, 0.8551], ["Ga", "1b", 0.5, 0.5, 0], ["Ga", "2g", 0, 0.5, 0.6315]], "relaxed_in": "r²SCAN", "starting_structure": "a calculated one from the Alexandria database"}, "ground_state": {"method": "r²SCAN", "program": "dft", "energy_above_hull_meV_per_atom": 3, "magnetic_order": "none"}, "notes_on_the_results": {"notes": ["The free electrons' plasma energy is 4.10 eV (4.2 across c and 3.9 along c). The mean ε₁ first rises through zero at 7.14 eV, but with an ε₂ of 3.3 that is too damped to count as a plasmon. With such a loss a zero counts only if its width is under a fifth of its energy, and this one's width is 2.59 eV. The lowest zero that is sharp, or has little loss, is the plasmon at 12.63 eV.", "The mean ε₂ of the transitions between bands is already over 1 at 0.3 eV, the lowest energy that is looked at, so no onset is given. A clear window, in which it stays under 1 just above the plasmon, is looked for only where the plasmon lies under 5 eV.", "At 633 nm, by axis, ε is −5.4 + 17i across c and −16 + 9.6i along c. Depending on the polarisation, it reflects 58% across c and 79% along c, a contrast of 21 points.", "The absorption of a small sphere of it in water has no strong, clear peak between 0.5 and 5 eV, but rises to 76 μm² per μm³ by 5 eV. The sphere's plasmon needs ε₁ near −3.5 and a small ε₂.", "From 3.24 eV to 4.42 eV, ε₁ is negative for one polarisation and positive for another, and that is the widest of several such stretches. But to count as hyperbolic it has to be larger in size than ε₂ in both, and no such range is 0.05 eV wide. Within that stretch it comes nearest at 3.57 eV, where ε is −1.8 + 7.8i across c and 1.4 + 5.9i along c."]}, "run_times": {"this_property": ["r²SCAN single point with independent-particle optics (10 atoms, 324 k-points, 162-point k-mesh for the optics, 159 bands, k·p interpolation between the k-points): 2.5 min on 4 vCPUs (AMD EPYC)."]}}